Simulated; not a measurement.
{"material": "amorphous Ca₀.₈Si₀.₂O₁.₂ on monolayer WSe₂", "family": "amorphous insulators on monolayer channels", "design": {"channel": "WSe2", "host": "Ca", "guest": "Si", "share": 0.2, "nitrogen": 0}, "what": "one periodic stack of amorphous Ca₀.₈Si₀.₂O₁.₂ and monolayer WSe₂, with two interfaces", "formula": "Ca48W12H8O76Se24Si12", "method": "A stack is periodic, with one perfect trigonal prismatic sheet of 12 formula units between the two faces of a film of the insulator. The film was melted and quenched alone by the learned potential PET-MAD, with every mass set to 25 u, and four hydrogens on each face, which extra anions balance (two H₂O in an oxide). Restraints kept it within 21 Å, the anions apart, and each hydrogen on an anion near its face. That potential, with D3's dispersion, laid the sheet on the film and set the stack's height. Then r²SCAN+rVV10 relaxed its atoms for up to about eight steps at Γ, and r²SCAN at one other k-point lined up the sheet and the film's middle by the potentials at their atoms. The insulator's edges are medians over 6 cells of the glass alone, which PET-MAD quenched and r²SCAN relaxed. They are from PBE0 with 1/ε∞ of exact exchange, in one snapshot of PET-MAD's zero-point and 300 K vibrations. The sheet is cut from the 2H crystal, as r²SCAN+rVV10 relaxes that. Its edges are the free sheet's in HSE06, each moved as spin–orbit coupling moves r²SCAN's. The code is our DFT code, but for the crystal, the spin–orbit shifts and the glass's ε∞, which are VASP's.", "check_against_measurements": {"summary": "This method failed its check, against 20 barriers for holes by photoemission on MoS₂ and WS₂ of one or more layers. A change of insulator was 1.31 eV off (root mean square), where 0.5 was allowed and predicting no change gives 1.28. The values were 1.0 eV off, and the worst, one each of TiO₂ and ZnO, 2.5 eV. Three changes of channel on silica were 0.95 eV off, against 0.57. Six conduction edges by internal photoemission were from 0.4 eV too low to 1.4 eV too high. These figures are from before hydrogen was tethered to the anions in the melt. The channel's gap, which the barrier for electrons subtracts, is unchecked, as are the density, the permittivity and the bonds.", "properties": {}}, "caveats": ["The barriers rest on the dipoles of the film's faces, which the potential and the assumed amount of hydrogen set, and the standard errors leave that out. The potential feels no long-range field, and nothing keeps a film unpolarised. So a stack's barriers are for the film's middle, between faces whose own can differ by 2 eV. An insulator that is grown on a sheet may meet it quite differently, and its screening of the sheet's gap isn't included.", "A stack has a gap if r²SCAN gives it over 0.3 eV at its one k-point. The others are averaged in, and the mean is unsound if they are the majority.", "By our own rule, a cell is partly crystallised if its cations' strongest Bragg peak is over half a perfect crystal's. Glassy ones have 0.15 to 0.4 of it, and some lie between.", "The hybrid's gaps of these glasses can miss those of real films by about 2 eV either way. Silica's is 9.9 eV against a measured 8.9 (Afanas'ev and Stesmans, 2000).", "The quick quench leaves defects in some films, such as molecules of water, or silicon with under four anions."], "this_stack": {"electron_barrier_ev": 2.667, "hole_barrier_ev": 1.486, "r2scan_gap_at_one_k_point_ev": 1.4}, "mean_of_all_stacks": {"electron_barrier_ev": 2.798, "hole_barrier_ev": 1.356, "percent_with_a_gap": 100.0}, "partly_crystallised": false, "strongest_bragg_peak_of_the_cations": 0.216, "closest_pair_across_without_hydrogen": {"atoms": "Se–O", "angstrom": 2.57}, "hydrogens_on_no_anion": 0, "oxygens_with_two_or_more_hydrogens": 0, "silicons_with_under_four_anions": 0, "quench_ps": 15.3, "structure_from_learned_potential": {"lattice_angstrom": [[11.424, 0.0, 0.0], [-5.712, 9.894, 0.0], [0.0, 0.0, 26.406]], "sites_fractional": [["W", 0.1662, 0.667, 0.0553], ["Se", 0.835, 0.3341, 0.9945], ["Se", 0.8297, 0.3336, 0.1175], ["W", 0.3323, 0.9988, 0.0548], ["Se", 0.0005, 0.6681, 0.9916], ["Se", 0.999, 0.6672, 0.1182], ["W", 0.1657, 0.1659, 0.0561], ["Se", 0.8329, 0.8349, 0.9916], ["Se", 0.8317, 0.8311, 0.1187], ["W", 0.3325, 0.5005, 0.0549], ["Se", 0.997, 0.165, 0.9955], ["Se", 0.9985, 0.1654, 0.1193], ["W", 0.4993, 0.8338, 0.0552], ["Se", 0.1651, 0.4996, 0.9925], ["Se", 0.1683, 0.5019, 0.1187], ["W", 0.4999, 0.333, 0.0543], ["Se", 0.1657, 0.0006, 0.9922], ["Se", 0.1662, 0.9989, 0.1181], ["W", 0.6673, 0.6686, 0.0539], ["Se", 0.3312, 0.3325, 0.9923], ["Se", 0.3347, 0.3341, 0.1179], ["W", 0.83, 0.9973, 0.0563], ["Se", 0.4983, 0.667, 0.9915], ["Se", 0.5005, 0.6668, 0.1173], ["W", 0.6634, 0.1637, 0.0556], ["Se", 0.3327, 0.8324, 0.9919], ["Se", 0.3326, 0.834, 0.1182], ["W", 0.8338, 0.5037, 0.0546], ["Se", 0.4995, 0.165, 0.9921], ["Se", 0.498, 0.167, 0.1178], ["W", 0.9985, 0.8333, 0.055], ["Se", 0.6665, 0.5006, 0.991], ["Se", 0.6656, 0.5011, 0.1162], ["W", 0.0015, 0.3346, 0.0568], ["Se", 0.6658, 0.9993, 0.9922], ["Se", 0.6646, 0.9995, 0.1188], ["O", 0.4264, 0.4888, 0.8582], ["Ca", 0.9563, 0.0916, 0.3229], ["O", 0.4233, 0.433, 0.2966], ["O", 0.1746, 0.0613, 0.8261], ["Ca", 0.6967, 0.0012, 0.4516], ["O", 0.152, 0.9214, 0.6019], ["Ca", 0.5604, 0.772, 0.7058], ["O", 0.495, 0.7575, 0.8489], ["Si", 0.6809, 0.3915, 0.6915], ["Ca", 0.993, 0.4604, 0.6603], ["O", 0.7769, 0.1009, 0.2947], ["O", 0.5909, 0.73, 0.3434], ["O", 0.341, 0.3042, 0.6309], ["O", 0.4663, 0.0395, 0.6022], ["Ca", 0.5264, 0.4402, 0.5872], ["Ca", 0.3371, 0.7859, 0.4113], ["Ca", 0.5815, 0.1887, 0.3677], ["O", 0.7242, 0.4635, 0.6357], ["Ca", 0.1451, 0.8027, 0.7168], ["Ca", 0.8812, 0.5152, 0.7768], ["O", 0.2433, 0.7947, 0.796], ["Ca", 0.9219, 0.7656, 0.2832], ["Ca", 0.3193, 0.2452, 0.3483], ["Ca", 0.5817, 0.3844, 0.4684], ["O", 0.9629, 0.737, 0.7652], ["Si", 0.4967, 0.9653, 0.6491], ["O", 0.035, 0.6785, 0.6517], ["O", 0.8914, 0.3839, 0.3896], ["Ca", 0.7828, 0.4616, 0.2269], ["O", 0.1652, 0.1986, 0.4248], ["Ca", 0.8158, 0.5219, 0.5535], ["O", 0.9265, 0.2664, 0.7943], ["O", 0.9839, 0.4422, 0.2267], ["Ca", 0.5093, 0.1729, 0.2498], ["Ca", 0.2917, 0.2632, 0.873], ["Ca", 0.9465, 0.0734, 0.8286], ["Ca", 0.9022, 0.3493, 0.3073], ["Ca", 0.7339, 0.1586, 0.7494], ["O", 0.7278, 0.6133, 0.2491], ["O", 0.8171, 0.936, 0.3901], ["O", 0.104, 0.5679, 0.7424], ["O", 0.3563, 0.8543, 0.496], ["O", 0.7998, 0.3592, 0.7076], ["O", 0.6745, 0.2282, 0.4494], ["Si", 0.0459, 0.7612, 0.6009], ["Ca", 0.9986, 0.9646, 0.5512], ["O", 0.5623, 0.9308, 0.7712], ["O", 0.3172, 0.2879, 0.7731], ["O", 0.0616, 0.1255, 0.7529], ["Si", 0.43, 0.6056, 0.8232], ["Ca", 0.1576, 0.844, 0.4893], ["O", 0.2658, 0.5407, 0.5493], ["Ca", 0.3573, 0.5625, 0.3377], ["O", 0.7494, 0.5469, 0.8364], ["O", 0.3898, 0.1052, 0.3209], ["O", 0.5649, 0.6071, 0.651], ["O", 0.9082, 0.7776, 0.4742], ["O", 0.6816, 0.0617, 0.5373], ["O", 0.1436, 0.8121, 0.4059], ["Ca", 0.5053, 0.0828, 0.5157], ["O", 0.8079, 0.7042, 0.3635], ["Ca", 0.5185, 0.4971, 0.2209], ["O", 0.2719, 0.5647, 0.8073], ["Ca", 0.7836, 0.6853, 0.6657], ["Ca", 0.7708, 0.7343, 0.7844], ["O", 0.6551, 0.0578, 0.6672], ["Ca", 0.9277, 0.0687, 0.6829], ["O", 0.5221, 0.3455, 0.3896], ["O", 0.6036, 0.2169, 0.7961], ["O", 0.5089, 0.0077, 0.8573], ["O", 0.1317, 0.8277, 0.2401], ["O", 0.5676, 0.3441, 0.2002], ["O", 0.7171, 0.2527, 0.8864], ["O", 0.9131, 0.3792, 0.5806], ["Ca", 0.6842, 0.9, 0.5864], ["O", 0.5365, 0.9903, 0.2383], ["Ca", 0.095, 0.3537, 0.4095], ["Ca", 0.4438, 0.4281, 0.7002], ["Ca", 0.5514, 0.8986, 0.3155], ["Ca", 0.064, 0.4958, 0.5194], ["O", 0.8661, 0.4858, 0.4728], ["O", 0.5119, 0.6119, 0.7713], ["O", 0.0694, 0.3168, 0.671], ["Ca", 0.1486, 0.6453, 0.2603], ["Ca", 0.1211, 0.3555, 0.7521], ["Ca", 0.6839, 0.2336, 0.6057], ["O", 0.5335, 0.2607, 0.6871], ["O", 0.0524, 0.5736, 0.8398], ["Si", 0.5697, 0.1737, 0.855], ["O", 0.4825, 0.8225, 0.6298], ["O", 0.7806, 0.8536, 0.7122], ["Ca", 0.0317, 0.9469, 0.4105], ["Ca", 0.9459, 0.6172, 0.3907], ["Ca", 0.0697, 0.8236, 0.8372], ["O", 0.9013, 0.0369, 0.6028], ["Ca", 0.2213, 0.9034, 0.3237], ["O", 0.3791, 0.9304, 0.6903], ["Si", 0.1993, 0.1259, 0.7688], ["O", 0.4708, 0.2272, 0.8728], ["O", 0.6007, 0.3113, 0.5462], ["O", 0.975, 0.6062, 0.3071], ["O", 0.1047, 0.204, 0.5252], ["Si", 0.7179, 0.7725, 0.3805], ["Ca", 0.634, 0.4909, 0.3262], ["O", 0.0648, 0.9762, 0.3274], ["O", 0.3621, 0.3366, 0.4952], ["O", 0.5417, 0.9682, 0.3937], ["O", 0.8942, 0.8559, 0.8553], ["O", 0.2833, 0.5573, 0.4206], ["O", 0.3192, 0.737, 0.3185], ["Ca", 0.4079, 0.0061, 0.7691], ["Ca", 0.4022, 0.5523, 0.4845], ["O", 0.0844, 0.3129, 0.33], ["O", 0.0853, 0.6881, 0.5548], ["Ca", 0.331, 0.105, 0.6472], ["O", 0.9308, 0.2912, 0.4721], ["Ca", 0.5433, 0.401, 0.8076], ["Ca", 0.9011, 0.1884, 0.5482], ["O", 0.8977, 0.7421, 0.5884], ["Si", 0.5794, 0.9186, 0.8319], ["O", 0.6516, 0.7052, 0.4372], ["Ca", 0.1911, 0.3424, 0.599], ["O", 0.7334, 0.9893, 0.8476], ["O", 0.6602, 0.591, 0.5179], ["O", 0.76, 0.8675, 0.5132], ["O", 0.1981, 0.053, 0.492], ["O", 0.6797, 0.4984, 0.7329], ["Si", 0.2134, 0.2027, 0.4843], ["Si", 0.1734, 0.6314, 0.7975], ["O", 0.2388, 0.0407, 0.7305], ["Si", 0.8329, 0.3419, 0.4468], ["Ca", 0.3198, 0.7536, 0.5699], ["O", 0.6911, 0.325, 0.2961], ["Ca", 0.9564, 0.3555, 0.8683], ["Si", 0.7527, 0.7351, 0.488], ["O", 0.083, 0.252, 0.8827], ["H", 0.535, 0.9494, 0.2064], ["H", 0.7238, 0.0898, 0.2646], ["H", 0.1649, 0.8888, 0.2119], ["H", 0.9989, 0.3879, 0.2027], ["H", 0.0635, 0.2226, 0.9176], ["H", 0.7574, 0.5588, 0.8725], ["H", 0.8305, 0.8389, 0.8821], ["H", 0.7032, 0.2623, 0.9219]]}, "structure_after_r2scan": {"lattice_angstrom": [[11.424, 0.0, 0.0], [-5.712, 9.894, 0.0], [0.0, 0.0, 26.406]], "sites_fractional": [["W", 0.1611, 0.6483, 0.0539], ["Se", 0.8302, 0.3137, 0.9922], ["Se", 0.8251, 0.3149, 0.1172], ["W", 0.3286, 0.9818, 0.0535], ["Se", 0.9951, 0.6493, 0.9903], ["Se", 0.9938, 0.649, 0.117], ["W", 0.1614, 0.1482, 0.0547], ["Se", 0.8284, 0.8173, 0.9898], ["Se", 0.826, 0.8126, 0.117], ["W", 0.3277, 0.4823, 0.0531], ["Se", 0.9927, 0.1472, 0.9936], ["Se", 0.994, 0.1473, 0.1184], ["W", 0.4939, 0.8157, 0.0536], ["Se", 0.1598, 0.4811, 0.9906], ["Se", 0.1643, 0.484, 0.1176], ["W", 0.4959, 0.315, 0.0527], ["Se", 0.1614, 0.9826, 0.9906], ["Se", 0.1613, 0.9809, 0.117], ["W", 0.6623, 0.6488, 0.0517], ["Se", 0.3265, 0.3144, 0.9906], ["Se", 0.3307, 0.3165, 0.1166], ["W", 0.8253, 0.9801, 0.0547], ["Se", 0.4934, 0.6494, 0.9895], ["Se", 0.496, 0.6484, 0.1159], ["W", 0.6589, 0.1464, 0.0542], ["Se", 0.3272, 0.8146, 0.9901], ["Se", 0.3276, 0.8153, 0.1172], ["W", 0.8271, 0.4831, 0.0532], ["Se", 0.4949, 0.1467, 0.99], ["Se", 0.4938, 0.1503, 0.1172], ["W", 0.9937, 0.8154, 0.0535], ["Se", 0.6617, 0.481, 0.9883], ["Se", 0.6598, 0.4817, 0.1157], ["W", 0.9962, 0.3165, 0.0555], ["Se", 0.6605, 0.9813, 0.9904], ["Se", 0.6594, 0.9808, 0.1176], ["O", 0.4302, 0.4971, 0.8596], ["Ca", 0.9618, 0.101, 0.3239], ["O", 0.4224, 0.4331, 0.2965], ["O", 0.1757, 0.0658, 0.826], ["Ca", 0.6966, 0.0043, 0.4517], ["O", 0.1574, 0.9271, 0.6016], ["Ca", 0.5665, 0.7825, 0.7074], ["O", 0.4981, 0.7661, 0.8521], ["Si", 0.6859, 0.4015, 0.6917], ["Ca", 0.9969, 0.4679, 0.6597], ["O", 0.7806, 0.1057, 0.2953], ["O", 0.5881, 0.7302, 0.3438], ["O", 0.3449, 0.3119, 0.6322], ["O", 0.4684, 0.045, 0.6042], ["Ca", 0.531, 0.4481, 0.5883], ["Ca", 0.338, 0.7889, 0.4114], ["Ca", 0.5833, 0.1914, 0.3682], ["O", 0.7296, 0.4743, 0.6363], ["Ca", 0.1499, 0.8064, 0.7176], ["Ca", 0.8855, 0.5201, 0.7778], ["O", 0.2435, 0.798, 0.7989], ["Ca", 0.9193, 0.7666, 0.285], ["Ca", 0.3208, 0.2465, 0.3488], ["Ca", 0.5793, 0.3842, 0.4692], ["O", 0.9665, 0.7408, 0.766], ["Si", 0.5, 0.9687, 0.6499], ["O", 0.0381, 0.6856, 0.6523], ["O", 0.8811, 0.3799, 0.3895], ["Ca", 0.7828, 0.4639, 0.2279], ["O", 0.1603, 0.2012, 0.4231], ["Ca", 0.819, 0.5265, 0.5533], ["O", 0.9219, 0.2615, 0.7932], ["O", 0.9817, 0.4451, 0.225], ["Ca", 0.5099, 0.1748, 0.25], ["Ca", 0.2912, 0.2706, 0.8702], ["Ca", 0.943, 0.0713, 0.8253], ["Ca", 0.9004, 0.3532, 0.3077], ["Ca", 0.7295, 0.1668, 0.7477], ["O", 0.7247, 0.6138, 0.2489], ["O", 0.816, 0.9392, 0.3895], ["O", 0.1068, 0.5727, 0.7438], ["O", 0.3577, 0.8581, 0.496], ["O", 0.8051, 0.3695, 0.708], ["O", 0.6697, 0.2286, 0.4511], ["Si", 0.0504, 0.7668, 0.6009], ["Ca", 0.0009, 0.9696, 0.5513], ["O", 0.5778, 0.9447, 0.7767], ["O", 0.3208, 0.2937, 0.7743], ["O", 0.0675, 0.1318, 0.7515], ["Si", 0.4351, 0.6156, 0.8251], ["Ca", 0.1572, 0.8458, 0.4892], ["O", 0.268, 0.5423, 0.5496], ["Ca", 0.3523, 0.5612, 0.3381], ["O", 0.7518, 0.5423, 0.8404], ["O", 0.3915, 0.107, 0.3208], ["O", 0.5704, 0.6168, 0.6523], ["O", 0.9061, 0.7731, 0.4724], ["O", 0.6811, 0.0626, 0.5387], ["O", 0.1435, 0.8135, 0.4055], ["Ca", 0.5067, 0.0858, 0.5174], ["O", 0.8053, 0.7062, 0.3643], ["Ca", 0.5163, 0.4966, 0.222], ["O", 0.2771, 0.5719, 0.8084], ["Ca", 0.7903, 0.6953, 0.6652], ["Ca", 0.7708, 0.7315, 0.783], ["O", 0.6593, 0.0606, 0.6679], ["Ca", 0.9273, 0.0769, 0.6835], ["O", 0.5234, 0.3484, 0.3896], ["O", 0.5979, 0.2202, 0.7968], ["O", 0.5203, 0.0212, 0.8621], ["O", 0.1263, 0.8236, 0.2413], ["O", 0.5674, 0.3445, 0.1977], ["O", 0.719, 0.2768, 0.8872], ["O", 0.9153, 0.3827, 0.5807], ["Ca", 0.6876, 0.9023, 0.5873], ["O", 0.5416, 0.9959, 0.2377], ["Ca", 0.0917, 0.3571, 0.4092], ["Ca", 0.4472, 0.4362, 0.7006], ["Ca", 0.553, 0.9013, 0.3156], ["Ca", 0.0656, 0.4972, 0.5193], ["O", 0.8677, 0.4865, 0.4733], ["O", 0.519, 0.623, 0.7736], ["O", 0.0724, 0.3241, 0.6714], ["Ca", 0.1434, 0.6426, 0.2634], ["Ca", 0.1219, 0.3602, 0.7521], ["Ca", 0.686, 0.2391, 0.6068], ["O", 0.5398, 0.269, 0.6869], ["O", 0.0526, 0.5705, 0.841], ["Si", 0.5706, 0.1837, 0.8566], ["O", 0.4854, 0.8266, 0.6296], ["O", 0.7857, 0.8606, 0.7137], ["Ca", 0.0299, 0.9479, 0.4105], ["Ca", 0.942, 0.6189, 0.3929], ["Ca", 0.0718, 0.832, 0.8372], ["O", 0.9054, 0.0424, 0.6037], ["Ca", 0.2215, 0.9057, 0.3243], ["O", 0.3867, 0.9323, 0.6932], ["Si", 0.2038, 0.1313, 0.7686], ["O", 0.4713, 0.2366, 0.8748], ["O", 0.6029, 0.3166, 0.5476], ["O", 0.9676, 0.6034, 0.3082], ["O", 0.1049, 0.2084, 0.5245], ["Si", 0.7156, 0.7756, 0.381], ["Ca", 0.6334, 0.4943, 0.3273], ["O", 0.0649, 0.9794, 0.3271], ["O", 0.3601, 0.3359, 0.4927], ["O", 0.5429, 0.9705, 0.3932], ["O", 0.8882, 0.8524, 0.8548], ["O", 0.2797, 0.559, 0.4213], ["O", 0.3193, 0.7391, 0.3185], ["Ca", 0.4102, 0.0065, 0.7719], ["Ca", 0.4022, 0.5529, 0.4839], ["O", 0.0891, 0.3264, 0.3288], ["O", 0.0888, 0.6908, 0.5554], ["Ca", 0.3351, 0.1119, 0.6483], ["O", 0.9265, 0.2883, 0.4716], ["Ca", 0.5456, 0.4093, 0.8086], ["Ca", 0.9002, 0.19, 0.5482], ["O", 0.9024, 0.7481, 0.5878], ["Si", 0.5895, 0.9292, 0.8375], ["O", 0.6503, 0.7125, 0.4382], ["Ca", 0.1912, 0.3436, 0.5993], ["O", 0.7393, 0.9941, 0.8584], ["O", 0.6596, 0.5937, 0.5178], ["O", 0.7682, 0.8726, 0.5142], ["O", 0.1906, 0.0527, 0.4894], ["O", 0.6832, 0.5064, 0.734], ["Si", 0.2099, 0.2044, 0.4824], ["Si", 0.175, 0.6343, 0.7993], ["O", 0.2458, 0.0457, 0.7315], ["Si", 0.8287, 0.3406, 0.4475], ["Ca", 0.3224, 0.7556, 0.5699], ["O", 0.6881, 0.3271, 0.2951], ["Ca", 0.9514, 0.3502, 0.8673], ["Si", 0.7537, 0.7377, 0.488], ["O", 0.0795, 0.2486, 0.8811], ["H", 0.5287, 0.9473, 0.2067], ["H", 0.7292, 0.0949, 0.2646], ["H", 0.165, 0.8923, 0.2158], ["H", 0.9974, 0.3839, 0.2051], ["H", 0.058, 0.214, 0.9153], ["H", 0.7735, 0.5886, 0.8725], ["H", 0.8249, 0.855, 0.8782], ["H", 0.7159, 0.3555, 0.9007]]}, "definitions": "The barrier for holes is the channel's valence edge less the insulator's, and that for electrons is the insulator's conduction edge less the channel's. By our own rule, the glass's valence edge passes over one filled level for every 20 anions, which in oxides usually puts it 0.2 to 0.7 eV under the highest, and with nitrogen can put it further. Its conduction edge passes over up to as many empty levels that are spread over fewer than ten atoms.", "run_times": ["r²SCAN and HSE06 on the channel in our DFT code, 2 runs (3 to 12 atoms): 24 to 45 s each on 16 vCPUs (AMD EPYC, Intel Xeon).", "melt, quench and vibrations of the glass with PET-MAD, 6 runs (110 atoms): 2,308 to 2,383 s each on 4 vCPUs (AMD EPYC).", "r²SCAN relaxation of the glass in our DFT code, 6 runs (110 atoms): 135 to 1,179 s each on 16 vCPUs (AMD EPYC, Intel Xeon).", "levels of the glass in our DFT code, once with HSE06 and twice with dielectric-dependent PBE0, 6 runs (110 atoms): 240 to 661 s each on 16 vCPUs (AMD EPYC).", "melt and quench of the film with PET-MAD, 16 runs (144 atoms): 2,120 to 3,485 s each on 4 vCPUs (AMD EPYC).", "relaxation of the sheet on the film with PET-MAD and D3, 16 runs (180 atoms): 430 to 1,348 s each on 4 vCPUs (AMD EPYC).", "r²SCAN+rVV10 relaxation of the stack in our DFT code, 16 runs (180 atoms): 93 to 253 s each on 16 vCPUs (AMD EPYC, Intel Xeon)."]}